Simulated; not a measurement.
{"material": "amorphous SiO₂/largely crystalline HfO₂ with an oxide layer of 75% Ba and 25% Po", "family": "dipole layers between amorphous silica and largely crystalline hafnia", "design": {"dopant": "Ba", "codopant": "Po", "share": 25}, "added_cations_1e14_per_cm2": {"Ba": 5.44, "Po": 1.81}, "method": "Learned potentials made this structure. NEP89 quenched the two films, and PET-MAD relaxed them, and then, with every mass set to 25 u, melted the middle of the stack at 5000 K, held it at 3200 K for 4.5 ps, cooled it to 1400 K in 9 ps and then to 100 K, and relaxed it. r²SCAN at 500 eV (PAW, Γ point, dipole correction) then relaxed it for up to 12 steps, towards 0.12 eV/Å. Atoms tagged 0 stayed where the potentials put them, and those tagged 2 moved as one body. The undoped stacks' and crystalline oxides' values were calculated beforehand in the DFT code, with the same PAW files. A threshold shift is the vacuum step of a blank, which is the same stack with a layer of HfO₂, less this stack's.", "check_against_measurements": "This method missed its check: for six elements, differences between mean shifts were 0.32 V off, where 0.25 was allowed and predicting no change gives 0.44. That supports a large change's direction, and not its size. The other quantities are unchecked. No measured shift was compared for Ba. No measured shift was compared for Po.", "limits": "There is no silicon channel, gate metal or fixed charge, and the layer was put at the interface by hand. The potentials have no explicit long-range electrostatics. PET-MAD's energies favour large dipoles more than r²SCAN's do, so it probably exaggerates differences between layers. The slab's free faces can set its gap. The melt's height is fixed by an assumed volume for each oxide, which the added thickness mostly repeats.", "note": "This is one small glass. Its step scatters from glass to glass by 0.6 to 1.2 V, depending on the layer, so only the mean of many is a prediction. A state's shares are as the DFT code divides it among the atoms, and another division would give other shares.", "zero_of_the_shifts": "The blank only adds HfO₂ to HfO₂, which should shift nothing, yet its vacuum step lies 0.26 ± 0.05 V from that of the stack with no layer, for an unknown cause. So the zero of these shifts is unsure by about that much, and those from the blank were mostly more negative than the measured ones.", "threshold_shift_of_all_cells_V": {"mean": -1.208, "standard_error": 0.083, "cells": 128, "mean_from_the_stack_with_no_layer": -0.944}, "r2SCAN": {"vacuum_step_hafnia_less_silica_eV": -0.979, "slab_gap_eV": 3.242, "highest_filled_state_shares": {"O": 0.95, "Si": 0.04, "Hf": 0.0, "Po": 0.0, "Ba": 0.01}, "lowest_empty_state_shares": {"O": 0.49, "Si": 0.01, "Hf": 0.02, "Po": 0.45, "Ba": 0.03}, "threshold_shift_V": 0.206, "largest_force_left_eV_per_angstrom": 0.118, "dopants": {"Ba": {"effective_coordination_number": 5.13, "oxygen_bond_angstrom": 2.687, "share_of_its_oxygens_on_Si": 0.75, "share_of_its_oxygens_on_Hf": 0.38}, "Po": {"effective_coordination_number": 3.3, "oxygen_bond_angstrom": 2.049, "share_of_its_oxygens_on_Si": 0.14, "share_of_its_oxygens_on_Hf": 0.86}}, "Si_O_Si_bridges": 41, "oxygens_on_one_Si": 14, "O_O_bonds": 0}, "structure_from_the_learned_potentials": {"cell_angstrom": [10.5, 10.5, 30.0], "elements": "O O O O O O Si O O O O Si O Si O O O O O O Si Si O O O Si O O Si Si O O Si O O O Si Si O O O Si O Si O Si O O O O O Si Si Si O O Si Si O Si O Si O Si O O O Si O O O Si O O O Hf O O O Hf Hf Hf O O O Hf Hf O O O O O O O O O O O Hf O O Hf O Hf O Hf O O Hf Hf O O Hf O O Hf Hf Hf O O O O O Hf Hf Hf O O O O O O Hf O O O Hf Hf O O Hf Hf O O Po O O Ba O O Po O Ba Ba O O Ba O O Ba Ba O", "tags": "100011010110110101000100011010111101001101001011100110001101101100100010121122221211212212122221111112212112212121122112222121111212211211122212111111111111111111", "positions_angstrom": [[4.658, 1.683, 14.313], [0.661, 9.747, 8.273], [6.392, 0.08, 6.008], [7.056, 6.276, 7.898], [7.249, 1.755, 14.781], [6.756, 4.388, 9.888], [3.548, 4.322, 8.52], [8.965, 6.63, 14.318], [1.014, 5.761, 5.65], [1.565, 9.572, 10.7], [4.37, 5.142, 17.385], [2.032, 4.522, 5.949], [2.502, 7.824, 8.971], [6.131, 9.165, 9.991], [0.21, 8.219, 6.155], [8.778, 2.082, 9.564], [8.786, 9.761, 6.998], [3.722, 5.515, 9.597], [6.623, 9.384, 8.423], [3.448, 2.837, 9.168], [7.683, 5.137, 8.829], [2.162, 0.557, 10.457], [4.848, 4.446, 7.551], [6.923, 8.059, 6.073], [3.56, 4.6, 5.298], [10.333, 6.273, 9.614], [2.759, 7.024, 11.426], [0.083, 6.417, 8.062], [1.188, 8.699, 9.403], [8.781, 2.547, 8.023], [5.001, 7.894, 10.028], [2.524, 4.65, 12.535], [10.14, 7.346, 13.554], [0.882, 8.004, 14.436], [0.452, 0.403, 5.895], [9.378, 0.092, 11.041], [10.4, 6.648, 6.452], [6.131, 1.59, 6.576], [0.935, 5.325, 10.341], [7.836, 10.318, 13.108], [1.228, 3.154, 5.5], [1.72, 5.737, 11.733], [7.602, 1.926, 7.135], [0.953, 1.858, 6.461], [0.021, 7.804, 10.07], [5.069, 4.354, 5.944], [8.823, 5.814, 9.875], [5.564, 10.492, 10.594], [9.736, 2.625, 11.99], [2.431, 1.623, 7.071], [10.278, 2.245, 7.516], [7.554, 0.13, 14.68], [9.825, 1.632, 10.749], [3.51, 1.493, 8.263], [5.62, 2.829, 5.624], [5.017, 1.381, 7.729], [5.706, 5.055, 16.466], [5.913, 2.695, 14.473], [8.871, 6.285, 5.965], [3.593, 7.11, 9.977], [0.892, 1.552, 10.192], [7.275, 6.494, 6.307], [5.615, 6.167, 15.328], [8.513, 9.515, 11.871], [2.263, 4.556, 7.561], [8.531, 4.134, 7.891], [7.453, 8.707, 10.925], [10.399, 9.663, 6.828], [6.222, 5.468, 5.552], [3.064, 0.186, 9.072], [9.596, 8.507, 12.554], [7.186, 9.444, 6.888], [7.466, 1.766, 21.071], [3.981, 10.276, 24.69], [6.164, 3.595, 13.202], [9.094, 7.989, 20.604], [9.217, 2.629, 22.689], [7.477, 7.835, 24.645], [7.483, 10.278, 24.693], [5.728, 3.876, 24.273], [5.606, 2.585, 20.576], [7.48, 1.218, 23.168], [0.633, 1.436, 16.965], [0.624, 1.461, 21.104], [3.978, 2.583, 24.64], [1.594, 3.177, 17.332], [3.983, 6.463, 23.167], [9.23, 0.099, 22.879], [2.236, 3.695, 15.633], [3.977, 5.026, 24.698], [0.476, 6.772, 21.044], [2.223, 2.622, 22.688], [0.483, 5.022, 24.702], [9.225, 7.876, 22.687], [5.732, 0.1, 22.876], [2.301, 4.375, 18.98], [0.115, 4.457, 17.609], [4.086, 9.206, 20.144], [0.515, 5.489, 19.273], [7.447, 9.034, 20.233], [0.417, 3.935, 20.577], [5.732, 9.128, 24.265], [5.726, 2.626, 22.685], [4.075, 5.413, 19.411], [7.478, 5.027, 24.702], [9.381, 2.421, 20.595], [3.904, 3.937, 20.856], [0.473, 2.58, 24.643], [9.227, 3.877, 24.277], [5.719, 8.081, 20.572], [5.732, 5.347, 22.883], [9.428, 1.073, 19.043], [7.48, 6.466, 23.173], [5.886, 4.294, 19.553], [5.764, 3.509, 15.88], [2.234, 9.125, 24.265], [0.484, 6.46, 23.17], [3.884, 0.405, 18.953], [8.543, 3.871, 19.482], [2.239, 7.872, 22.681], [7.472, 2.584, 24.645], [3.987, 7.833, 24.638], [9.231, 5.35, 22.89], [2.212, 2.85, 20.588], [3.98, 1.214, 23.165], [2.081, 8.247, 20.373], [3.968, 6.754, 21.009], [7.472, 6.543, 21.064], [2.582, 1.942, 18.784], [0.488, 7.831, 24.637], [0.43, 6.232, 12.633], [2.231, 5.344, 22.88], [9.231, 9.129, 24.27], [3.915, 1.379, 21.005], [5.754, 6.855, 19.025], [0.481, 10.272, 24.696], [7.466, 5.506, 19.227], [4.272, 10.411, 15.163], [9.211, 6.709, 18.982], [2.228, 0.096, 22.876], [0.479, 1.212, 23.17], [2.229, 3.876, 24.273], [5.61, 1.468, 18.93], [5.732, 7.875, 22.681], [2.081, 9.305, 13.214], [2.118, 6.864, 18.999], [6.178, 9.811, 15.017], [8.215, 4.773, 12.31], [4.18, 10.424, 17.062], [2.047, 9.825, 18.837], [0.155, 10.276, 18.061], [3.75, 8.649, 14.141], [3.077, 6.017, 14.949], [5.433, 2.337, 11.072], [2.898, 0.931, 11.819], [2.22, 0.226, 14.624], [7.569, 7.703, 16.137], [7.151, 5.206, 17.242], [8.6, 10.257, 15.82], [1.529, 2.534, 13.485], [7.758, 2.247, 17.38], [0.138, 9.124, 20.094]]}, "structure_after_r2SCAN": {"cell_angstrom": [10.5, 10.5, 30.0], "elements": "O O O O O O Si O O O O Si O Si O O O O O O Si Si O O O Si O O Si Si O O Si O O O Si Si O O O Si O Si O Si O O O O O Si Si Si O O Si Si O Si O Si O Si O O O Si O O O Si O O O Hf O O O Hf Hf Hf O O O Hf Hf O O O O O O O O O O O Hf O O Hf O Hf O Hf O O Hf Hf O O Hf O O Hf Hf Hf O O O O O Hf Hf Hf O O O O O O Hf O O O Hf Hf O O Hf Hf O O Po O O Ba O O Po O Ba Ba O O Ba O O Ba Ba O", "tags": "100011010110110101000100011010111101001101001011100110001101101100100010121122221211212212122221111112212112212121122112222121111212211211122212111111111111111111", "positions_angstrom": [[4.738, 1.599, 14.423], [0.661, 9.747, 8.273], [6.392, 0.08, 6.008], [7.056, 6.276, 7.898], [7.33, 1.676, 14.895], [6.751, 4.397, 9.891], [3.548, 4.322, 8.52], [9.045, 6.589, 14.348], [1.014, 5.761, 5.65], [1.583, 9.583, 10.723], [4.451, 5.072, 17.484], [2.032, 4.522, 5.949], [2.512, 7.833, 8.998], [6.141, 9.158, 9.993], [0.21, 8.219, 6.155], [8.775, 2.071, 9.564], [8.786, 9.761, 6.998], [3.729, 5.516, 9.592], [6.623, 9.384, 8.423], [3.448, 2.837, 9.168], [7.683, 5.137, 8.829], [2.169, 0.574, 10.465], [4.848, 4.446, 7.551], [6.923, 8.059, 6.073], [3.56, 4.6, 5.298], [10.342, 6.271, 9.612], [2.778, 6.981, 11.445], [0.083, 6.417, 8.062], [1.196, 8.713, 9.417], [8.781, 2.547, 8.023], [5.01, 7.888, 10.05], [2.498, 4.589, 12.526], [10.182, 7.325, 13.541], [0.957, 7.972, 14.386], [0.452, 0.403, 5.895], [9.371, 0.095, 11.08], [10.4, 6.648, 6.452], [6.131, 1.59, 6.576], [0.957, 5.311, 10.31], [7.819, 10.277, 13.139], [1.228, 3.154, 5.5], [1.724, 5.694, 11.715], [7.602, 1.926, 7.135], [0.953, 1.858, 6.461], [0.04, 7.799, 10.081], [5.069, 4.354, 5.944], [8.832, 5.809, 9.872], [5.574, 10.483, 10.602], [9.732, 2.629, 11.995], [2.431, 1.623, 7.071], [10.278, 2.245, 7.516], [7.62, 0.049, 14.734], [9.817, 1.629, 10.756], [3.51, 1.493, 8.263], [5.62, 2.829, 5.624], [5.017, 1.381, 7.729], [5.777, 5.003, 16.556], [5.999, 2.611, 14.554], [8.871, 6.285, 5.965], [3.602, 7.104, 9.99], [0.875, 1.537, 10.19], [7.275, 6.494, 6.307], [5.707, 6.116, 15.414], [8.511, 9.5, 11.893], [2.263, 4.556, 7.561], [8.531, 4.134, 7.891], [7.462, 8.702, 10.926], [10.399, 9.663, 6.828], [6.222, 5.468, 5.552], [3.064, 0.186, 9.072], [9.596, 8.486, 12.569], [7.186, 9.444, 6.888], [7.532, 1.785, 21.168], [4.042, 10.311, 24.798], [6.237, 3.486, 13.26], [9.164, 8.006, 20.705], [9.278, 2.664, 22.797], [7.538, 7.871, 24.753], [7.544, 10.314, 24.801], [5.79, 3.912, 24.381], [5.669, 2.59, 20.688], [7.541, 1.253, 23.276], [0.713, 1.464, 17.044], [0.69, 1.484, 21.2], [4.04, 2.618, 24.748], [1.69, 3.206, 17.406], [4.044, 6.498, 23.275], [9.291, 0.134, 22.987], [2.297, 3.678, 15.672], [4.039, 5.061, 24.806], [0.536, 6.788, 21.141], [2.284, 2.658, 22.795], [0.545, 5.058, 24.81], [9.286, 7.912, 22.795], [5.793, 0.135, 22.983], [2.363, 4.4, 19.087], [0.201, 4.47, 17.686], [4.172, 9.218, 20.227], [0.577, 5.498, 19.368], [7.512, 9.04, 20.308], [0.485, 3.956, 20.688], [5.794, 9.163, 24.373], [5.787, 2.661, 22.792], [4.155, 5.408, 19.519], [7.54, 5.063, 24.81], [9.445, 2.448, 20.705], [3.966, 3.948, 20.958], [0.535, 2.616, 24.751], [9.288, 3.913, 24.385], [5.792, 8.086, 20.671], [5.793, 5.382, 22.991], [9.519, 1.125, 19.121], [7.541, 6.501, 23.28], [5.973, 4.313, 19.71], [5.848, 3.469, 15.937], [2.295, 9.16, 24.373], [0.545, 6.495, 23.278], [3.956, 0.421, 19.049], [8.628, 3.903, 19.583], [2.3, 7.907, 22.788], [7.534, 2.62, 24.753], [4.048, 7.869, 24.746], [9.293, 5.386, 22.998], [2.27, 2.862, 20.688], [4.041, 1.249, 23.273], [2.144, 8.258, 20.478], [4.032, 6.767, 21.105], [7.533, 6.562, 21.165], [2.65, 1.957, 18.87], [0.55, 7.866, 24.745], [0.43, 6.213, 12.588], [2.293, 5.38, 22.988], [9.292, 9.164, 24.378], [3.977, 1.393, 21.099], [5.82, 6.857, 19.115], [0.543, 10.307, 24.804], [7.535, 5.525, 19.33], [4.335, 10.332, 15.248], [9.27, 6.728, 19.07], [2.289, 0.132, 22.984], [0.54, 1.248, 23.278], [2.291, 3.912, 24.381], [5.669, 1.506, 19.014], [5.794, 7.91, 22.788], [2.186, 9.242, 13.248], [2.161, 6.9, 19.095], [6.245, 9.748, 15.129], [8.207, 4.78, 12.306], [4.209, 10.384, 17.146], [2.111, 9.866, 18.975], [0.255, 10.332, 18.18], [3.828, 8.57, 14.172], [3.218, 5.92, 14.877], [5.427, 2.33, 11.1], [2.922, 0.992, 11.8], [2.285, 0.147, 14.644], [7.689, 7.639, 16.213], [7.212, 5.143, 17.349], [8.732, 10.12, 15.785], [1.486, 2.472, 13.556], [7.812, 2.278, 17.499], [0.191, 9.152, 20.2]]}, "run_times": ["melt and quench of 2 cells with the learned potential PET-MAD, 64 runs (162 atoms): 1,970 to 12,846 s each on 4 vCPUs (AMD EPYC, Intel Xeon).", "r²SCAN relaxation, 128 runs (162 atoms): 371 to 2,532 s each on 16 vCPUs (AMD EPYC, Intel Xeon).", "HSE06 single point, 4 runs (162 atoms): 584 to 1,464 s each on 16 vCPUs (AMD EPYC, Intel Xeon)."]}